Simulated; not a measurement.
{"film": "amorphous InGaZnO₄ of low density (5.24 g/cm³)", "defect": "one H in an oxygen vacancy", "method": "Plane-wave PAW DFT in VASP 6.6.1, with the potentials In_d, Ga_d_GW, Zn, O and H, at 450 eV, in a periodic amorphous cell of about 72 metal atoms, made self-consistent at the one k-point (¼, ¼, ¼). Each run begins with a rough one in PBEsol, which in a charged cell gives a BRMIX warning, as it starts from neutral atoms. Every run is a single point at a structure that r²SCAN relaxed in our DFT code, in a cell that a learned potential had quenched. A defect's structure is a minimum from a search about one site. It needn't be the lowest there, nor its charge the stable one. The cell has one defect for about 100 O, and a uniform background cancels any charge. Its O are matched to the perfect film's by the least movement, which also names any vacant site, and a distance from the defect is from the nearest of that site and its H. r²SCAN and LAK are meta-GGAs, and HSE06 is a screened hybrid. A shift is a core electron's binding energy, as XPS sees it, less its element's mean in the perfect cell. An initial-state shift has no hole, and is that of the depth of r²SCAN's 1s level, for the metals too. A shift with the hole comes from the cost in total energy of taking an electron from one atom's O 1s, In 3d, Ga 2p or Zn 2p shell and out of the cell, while the valence electrons relax, without spin, and the atoms and the other core electrons are held. That cost less the 1s level's depth is set against its mean over eight O, or two atoms of that metal, drawn at random from the perfect cell, and the difference is added to the initial-state shift. A defect's cell is aligned with the perfect one on the levels of the half of the atoms that lie furthest from the defect. The atoms described are any hydroxyl's O, the nearest metal to any H on metal and, where electrons are trapped, the nearby metal or pair of metals whose spheres gain most s electrons in r²SCAN. Beside an H, those must also match the metals that hold the electrons in our DFT code. If that leaves no O or no metal, the most changed one is added, which is that within 4 Å whose 1s level the defect moves most, up or down. In, Ga and Zn count as bonded to O within 2.65, 2.35 and 2.5 Å, and to H within 2.45, 2.2 and 2.25, and H to O within 1.3.", "film's_making": "The film is modelled by 8 cubic, periodic and stoichiometric cells of 168 atoms, with no surface and no hydrogen of their own. A learned potential cooled each from a melt, at 10 K/ps from 1,900 to 700 K, in a swollen box that it then released, which left it less dense, with wider voids. r²SCAN relaxed the cells to zero pressure, though a cube keeps a shear stress of about 1 GPa, and aged them: it put a vacancy (neutral, and +2) or a proton at each O, or a hydride beside each metal atom, relaxed, undid that and relaxed again, and kept any form that was over 0.04 eV lower with no O–O or metal–metal bond. A wider search can still find lower ones. A sputtered or ALD film isn't made so, and its structure may differ.", "known_errors": "An initial-state shift can have the wrong sign beside a defect: in our first 450 or so defects, r²SCAN's hole added 0.4 to 1.0 eV at a hydroxyl, and took 0.3 to 1.0 eV from a metal with trapped electrons, 0.2 ± 0.1 from a hydride's metal and 0.1 ± 0.2 from an O beside a vacancy. Beside a charged defect that was alone, with no free carriers, the shifts would be roughly 0.2 eV higher for each positive charge and lower for each negative one, which can be 100% of them, and that isn't added. The few drawn atoms leave the zero of the shifts with a hole unsure by about 0.04 eV, or 8% of a shift of 0.5 eV. In five defects' cells, a cutoff of 600 eV or four k-points moved r²SCAN's shifts by at most 0.01 eV, or 2% of their mean size. Between gases, such shifts were within about 5% of those of PySCF with all electrons, though each metal had only two or three gases. No larger cell was tried, and no second code has repeated a film.", "lab_check": "Against hydroxyls' measured O 1s shifts in eight crystalline hydroxides and oxyhydroxides, r²SCAN's were 14% (0.16 eV) off on average, mostly too small, which passes our bar of 25%. LAK's and HSE06's were 12% off. In amorphous InGaZnO₄, ZnGa₂O₄ and ZnAl₂O₄, seven separations of O 1s from a metal's line, less the same in that metal's own oxide, were 92% (0.23 eV) off in r²SCAN, which misses that bar, though the sources themselves scatter by 0.1 to 0.3 eV. The shifts of metal–metal bonds in GaSe and InSe had the right sign and were 33% too small, but are too few for a test. No shift at a vacancy or a hydride was checked.", "series": "XPS shifts: single H atoms in oxygen vacancies in amorphous InGaZnO₄ of low density (5.24 g/cm³)", "cell": {"name": "cell 7, site 142, from a later search", "atoms_with_no_defect": "In24 Ga24 Zn24 O96", "side_Å": 13.43, "film's_density_g/cm³": 5.24}, "charge": "−1", "hydrogen_is": "H on metal", "metals_about_the_vacant_site_in_the_perfect_film": "Ga2Zn2", "atoms_within_4_Å_of_the_defect_or_described_below,_by_their_numbers_in_this_cell,_xyz_in_Å": "the vacant site: -0.02 2.14 1.78; H 167: 0.00 0.00 0.00; Ga 41: 0.51 1.37 2.93; Zn 58: -1.40 0.75 -0.19; Ga 37: 1.19 2.91 1.01; Zn 59: -0.83 4.43 2.50; O 166: 0.46 4.65 1.19; In 16: 1.95 -1.64 -0.75; O 86: -0.72 -0.03 3.42; Ga 32: 2.13 1.16 -1.50; O 129: 0.39 2.22 4.61; O 144: 1.49 -0.29 -2.46; O 156: 2.89 0.15 -0.19; O 151: -1.95 0.12 -2.17; O 106: -2.51 3.66 2.04; O 138: -2.76 0.19 1.09; O 163: 1.24 2.62 -0.88; O 78: 1.97 0.17 2.94; O 145: 0.21 -2.73 -1.36; In 14: -0.49 -1.23 -2.83; O 91: 3.03 2.66 1.30; O 136: -1.88 2.61 -0.71; O 143: -1.43 -2.87 1.65; In 4: -2.25 -1.20 2.56; Ga 44: -2.81 3.83 0.24; O 110: 2.10 -2.73 1.15; Zn 64: 3.34 0.69 1.67; In 1: 1.53 -1.80 3.01; O 92: -2.39 2.09 4.82; Ga 43: -1.76 0.37 4.90", "about_this_form": ["Its H is bonded as at charge +1, and metals nearby trap the two further electrons. Except in Ga-rich films with no In, such forms nearly always lie over their site's form at +1 in HSE06, even with the Fermi level at the conduction edge."], "atoms": [{"line": "O 1s of atom 151", "is": "the most changed O within 4 Å", "neighbours_(and_how_many_O_each_metal_has)": "Zn at 2.01 Å (4 O), In at 2.09 Å (5 O), In at 2.14 Å (6 O), Zn at 2.16 Å (3 O)", "from_the_defect_Å": 2.92, "in_the_perfect_film": "Zn at 1.94 Å (4 O), In at 2.05 Å (5 O), In at 2.08 Å (6 O)", "moved_from_there_Å": 0.24, "initial-state_shift_in_r²SCAN_eV": -0.13, "of_which_the_change_from_the_perfect_film_eV": 0.43, "shift_with_the_hole_eV": {"r²SCAN": -0.51, "LAK": -0.52, "HSE06": -0.55}}, {"line": "Zn 2p of atom 58", "is": "the nearest metal to an H on metal", "neighbours": "O at 1.94, 1.98 and 2.16 Å; H at 1.60 Å; nearest metal Zn at 2.86 Å", "from_the_defect_Å": 1.6, "in_the_perfect_film": "O at 1.85, 1.94, 2.03 and 2.16 Å; nearest metal Ga at 2.73 Å", "moved_from_there_Å": 1.55, "initial-state_shift_in_r²SCAN_eV": -0.06, "of_which_the_change_from_the_perfect_film_eV": -0.09, "shift_with_the_hole_eV": {"r²SCAN": -0.47, "LAK": -0.47, "HSE06": -0.58}}, {"line": "Ga 2p of atom 41", "is": "a metal with a share of the trapped electrons", "neighbours": "O at 1.88, 1.89 and 1.93 Å; nearest metal Ga at 2.56 Å", "from_the_defect_Å": 1.48, "in_the_perfect_film": "O at 1.82, 1.82, 1.85 and 1.86 Å; nearest metal Ga at 3.09 Å", "moved_from_there_Å": 0.41, "s_electrons_gained_in_r²SCAN": 0.09, "initial-state_shift_in_r²SCAN_eV": -0.03, "of_which_the_change_from_the_perfect_film_eV": -0.02, "shift_with_the_hole_eV": {"r²SCAN": -0.47, "LAK": -0.49, "HSE06": -0.52}}, {"line": "Ga 2p of atom 37", "is": "a metal with a share of the trapped electrons", "neighbours": "O at 1.88, 1.90 and 1.91 Å; nearest metal Ga at 2.56 Å", "from_the_defect_Å": 1.63, "in_the_perfect_film": "O at 1.83, 1.85, 1.85 and 1.90 Å; nearest metal Zn at 2.85 Å", "moved_from_there_Å": 0.33, "s_electrons_gained_in_r²SCAN": 0.07, "initial-state_shift_in_r²SCAN_eV": 0.05, "of_which_the_change_from_the_perfect_film_eV": -0.08, "shift_with_the_hole_eV": {"r²SCAN": -0.36, "LAK": -0.39, "HSE06": -0.39}}], "other_atoms_within_4_Å": {"columns": "the atom (and its neighbours), its distance from the defect in Å, its initial-state shift in r²SCAN, and the change in that from the perfect film, in eV", "rows": ["Zn 59 (3 O, was 4 O) 2.53 0.81 0.13", "O 166 (InGaZn) 2.62 -0.01 -0.08", "In 16 (5 O) 2.65 0.05 -0.05", "O 86 (InGa2) 2.81 0.28 -0.19", "Ga 32 (4 O) 2.85 -0.02 -0.09", "O 129 (In2Ga) 2.86 -0.28 -0.24", "O 144 (In2GaZn) 2.89 0.11 -0.06", "O 156 (InGaZn) 2.90 -0.45 -0.16", "O 106 (InGaZn, was InGaZn2) 2.93 -0.52 -0.42", "O 138 (InGaZn) 2.97 -0.76 -0.42", "O 163 (Ga2Zn) 2.98 0.23 -0.16", "O 78 (InGaZn) 3.02 -0.10 -0.35", "O 145 (In2Zn2) 3.05 -0.21 -0.06", "In 14 (5 O) 3.12 -0.32 0.09", "O 91 (InGaZn) 3.13 -0.29 -0.39", "O 136 (GaZn2) 3.15 -0.69 -0.18", "O 143 (In2Zn) 3.61 -0.64 -0.15", "In 4 (5 O) 3.61 -0.38 -0.17", "Ga 44 (4 O) 3.61 -0.54 -0.22", "O 110 (In3Zn) 3.64 0.16 -0.07", "Zn 64 (5 O) 3.66 -0.50 -0.17", "In 1 (4 O) 3.83 0.26 -0.08", "O 92 (InGa2) 3.86 -0.02 -0.20", "Ga 43 (4 O) 3.99 -0.01 -0.08"]}, "initial-state_shifts_in_r²SCAN_of_the_cell's_95_O": {"mean_change_from_the_perfect_film_of_the_16_within_4_Å_eV": -0.17, "greatest_eV": {"here": 0.93, "at_the_same_sites_in_the_perfect_film": 0.86}, "number_over_+0.8_eV": {"here": 1, "at_the_same_sites_in_the_perfect_film": 1}}, "rough_addition_to_the_shifts_beside_the_defect_if_it_were_alone,_with_no_background_or_free_carriers,_as_a_point_charge_in_the_film's_calculated_static_permittivity_eV": -0.25, "mean_seconds_for_one_hole_on_16_vCPUs,_with_the_last_two_starting_from_r²SCAN's_orbitals": {"the start in PBEsol": 342, "r²SCAN": 560, "LAK": 634, "HSE06": 2856}, "run_times": ["r²SCAN ground state, with core levels and field gradients, in VASP, 2 runs (168 atoms): 525 to 616 s each on 16 vCPUs (AMD EPYC, Intel Xeon).", "single points with a core hole in r²SCAN, then LAK, then HSE06, in VASP, 4 runs (168 atoms): 3,481 to 5,027 s each on 16 vCPUs (AMD EPYC, Intel Xeon).", "LAK ground state, with core levels and field gradients, in VASP (168 atoms): 1,117 s on 16 vCPUs (AMD EPYC).", "HSE06 ground state, with core levels and field gradients, in VASP (168 atoms): 3,644 s on 16 vCPUs (AMD EPYC)."]}